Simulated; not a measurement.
{"formula": "NaAg(NO2)2", "space_group": "Fdd2", "property": "second-order optical susceptibility", "method": {"name": "r²SCAN perturbation theory to third order, for the electrons at low frequency with the ions held", "program": "The DFT code, with our own scripts for the figures over directions", "known_error": "In our tests on 17 crystals with gaps over 1.5 eV in r²SCAN, a main entry was typically 15% from the one measured with infrared light and at worst 3 times it, in NaNO₂, and small entries were far rougher."}, "notes": ["The response has local fields but no excitons, and keeps r²SCAN's own gap, which is about 2.4 eV on its k-mesh, though a mesh can miss the band edges.", "d is half of χ⁽²⁾, in Voigt's notation with x, y and z along a, b and c. Symmetry, and Kleinman's at low frequency, gives the entries that aren't listed, and all change sign in the inverted crystal.", "A powder's d is Kurtz and Perry's root mean square over orientations, which ignores phase matching. The largest d is a size, without its sign.", "Miller's ratio is the powder's d over the cube of the mean linear susceptibility.", "The remaining notes are on the crystal's structure and ground state.", "r²SCAN puts Cu's and Ag's filled d levels too high, so such a compound's gap is typically 0.8 to 1.5 eV too narrow, and can close."], "values": {"powder_d_pm_per_V": 5.55, "largest_d_with_pump_and_harmonic_polarised_alike_pm_per_V": 9.05, "light_polarised_for_that_d": "at θ = 56° from z and φ = 90° from x", "d_pm_per_V": {"d32": -8.1, "d31": -2.45, "d33": 1.62}, "refractive_indices_for_light_polarised": {"along a": 1.502, "along b": 1.828, "along c": 1.692}, "miller_ratio_pm_per_V": 0.921}, "structure": {"cell": {"a": 7.506, "b": 11.03, "c": 10.603}, "sites": [["Na", "8a", 0, 0, 0], ["Ag", "8a", 0, 0, 0.4864], ["N", "8a", 0, 0, 0.2782], ["N", "8a", 0, 0, 0.7559], ["O", "16b", 0.0383, 0.4084, 0.1913], ["O", "16b", 0.0303, 0.0939, 0.2156]], "relaxed_in": "r²SCAN", "starting_structure": "a measured one from the Crystallography Open Database"}, "ground_state": {"method": "r²SCAN", "program": "dft", "energy_above_hull_meV_per_atom": 143, "magnetic_order": "none"}, "run_times": {"this_property": ["r²SCAN DFPT Raman tensors and χ⁽²⁾ with their ground state (16 atoms, 4×4×4 k-mesh, further k-points of its own for the field's response): 54 s on 16 vCPUs (Intel Xeon)."]}}